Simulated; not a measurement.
{"formula": "La4Pt5Au2", "space_group": "P2/m", "property": "optical response and colour of a metal", "method": {"name": "r²SCAN", "program": "dft", "known_error": "In our tests on 21 metals, its reflectance near 633 nm missed the measured one by 4 percentage points in the median, but by 19 to 28 in copper, TiN and AuAl₂, and in an earlier test by 38 in VN."}, "notes": ["The spectrum is that of independent particles, without local fields or spin–orbit coupling. The free electrons' damping isn't calculated, but taken as 0.1 eV. The transitions between bands are smeared by 0.1 eV, and their lifetimes, which would smooth peaks and dips, are left out.", "A reflectance is a flat surface's at normal incidence, and the colour is that of its mirror reflection in daylight. They and ε are means over polarisations. The film is free-standing and has that mean ε, and the sunlight is AM1.5G. The sphere is far smaller than the wavelength, and a value for a range is a mean over photon energy. The dip is the lowest clear local minimum from 390 to 750 nm, and its place is only rough.", "r²SCAN misplaces the f levels of La, so the transitions from or to them are unreliable.", "The lowest plasmon is taken as the first energy at which ε₁ rises through zero with an ε₂ under 2, or under 5 if that zero is sharp. The strongest peak of energy loss can lie far higher. Over 8 eV ε₁ often grazes zero, so the plasmon can be many eV wide, and another zero could have counted. Its energy hasn't been tested against measurement."], "structure": {"cell": {"a": 7.43, "b": 4.084, "c": 8.491, "beta": 92.66}, "sites": [["La", "2m", 0.2311, 0, 0.6044], ["La", "2m", 0.2649, 0, 0.106], ["Pt", "1b", 0, 0.5, 0], ["Pt", "2n", 0.0367, 0.5, 0.3259], ["Pt", "2n", 0.3213, 0.5, 0.8553], ["Au", "2n", 0.4106, 0.5, 0.3535]], "relaxed_in": "r²SCAN", "starting_structure": "a calculated one from the Alexandria database"}, "values": {"unscreened_plasma_energy_of_free_electrons_eV": 3.41, "least_unscreened_plasma_energy_over_polarisations_eV": 3.26, "polarisation_of_plasmon_and_onset": "in the direction in which the crystal conducts best", "lowest_plasmon_eV": 11.38, "interband_onset_eV": null, "reflectance_percent": {"450 nm": 41, "550 nm": 39, "633 nm": 40, "650 nm": 42}, "permittivity_at_633_nm": {"ε1": 1.6, "ε2": 10}, "dip_in_reflectance": {"wavelength_nm": 570, "reflectance_percent": 38}, "interband_ε2": {"0.5 eV": 55, "0.75 eV": 39, "1 eV": 27, "1.25 eV": 22, "1.5 eV": 17, "2 eV": 10, "3 eV": 12, "5 eV": 9.5}, "colour_CIELAB": {"L*": 69, "a*": 1, "b*": -2, "C*": 3}, "sunlight_absorbed_by_an_opaque_piece_percent": 49, "daylight_through_a_10_nm_film_percent": 39, "width_of_hyperbolic_range_eV": 0.0, "absorption_of_a_small_sphere_in_water_um2_per_um3": {"400 to 700 nm": 15, "700 to 1350 nm": 7.9}, "mean_interband_ε2_from_800_to_2500_nm": 30}, "ground_state": {"method": "r²SCAN", "program": "dft", "energy_above_hull_meV_per_atom": 14, "magnetic_order": "none"}, "notes_on_the_results": {"notes": ["The free electrons' plasma energy is 3.41 eV (3.7 perpendicular to the ab plane, 3.3 along b and 3.3 along a). The plasmon is given for light polarised in the direction in which the crystal conducts best. That polarisation's ε₁ first rises through zero at 1.94 eV, but with an ε₂ of 11 that is too damped to count as a plasmon. The lowest zero that is sharp, or has little loss, is the plasmon at 11.38 eV.", "Up to 8 eV, the mean ε₂ of the transitions between bands has a local peak of 13 at 3.6 eV. For light polarised in the direction in which the crystal conducts best, the ε₂ of the transitions between bands is already over 1 at 0.3 eV, the lowest energy that is looked at, so no onset is given. A clear window, in which it stays under 1 just above the plasmon, is looked for only where the plasmon lies under 5 eV.", "At 633 nm, by axis, ε is −1.1 + 12i at 27° from a, 0.53 + 13i at 30° from c and 5.5 + 6.4i along b. Depending on the polarisation, the reflectance runs from 28 to 48%, a contrast of 20 points.", "The absorption of a small sphere of it in water has no strong, clear peak between 0.5 and 5 eV, but rises to 54 μm² per μm³ by 5 eV. The sphere's plasmon needs ε₁ near −3.5 and a small ε₂.", "From 3.50 eV to 4.89 eV, ε₁ is negative for one polarisation and positive for another, and that is the widest of several such stretches. But to count as hyperbolic it has to be larger in size than ε₂ in both, and no such range is 0.05 eV wide. Within that stretch it comes nearest at 4.20 eV, where ε is −1.6 + 10i nearly perpendicular to the bc plane and 2.6 + 14i along b."]}, "run_times": {"this_property": ["r²SCAN single point with independent-particle optics (11 atoms, 240 k-points, 120-point k-mesh for the optics, 234 bands, k·p interpolation between the k-points): 67 s on 16 vCPUs (AMD EPYC)."]}}